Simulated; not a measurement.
{"formula": "Sr4Mn3Ge3O15", "space_group": "P6_3/m", "property": "orbital make-up of the electronic states", "method": {"name": "r²SCAN+U (U = 1.7 eV on Mn), with Löwdin's projections of the states", "program": "our DFT code", "known_error": "In our tests on eleven compounds of Cr to Ni, VASP's U, which acts on other orbitals than our DFT code's, gave the d states 1 to 9 points more of the valence edge, in one made the lowest empty state another band's, and moved the d states' centre up by up to 0.4 eV and the anion's p down by up to 0.6 in the five where those were compared, while another choice of orbitals often changes a share by 10 to 60% of itself."}, "notes": ["Our DFT code projects the states on free atoms' orbitals, made orthogonal by Löwdin's method, and our own script averages over energy, so counts and shares are approximate.", "A shell's centre is the mean energy of the middle 80% of its filled states, over all its element's atoms, and its marks are the means around their 10% and 90% points. Its count includes its share of the bonds, so a formally empty shell has one too.", "What a shell has below the lowest energy that is counted, as in the 2s bands of N, O and F, is left out, so its count can be short.", "Energies are from the Fermi level, and states are counted down to −12 eV, or −17 for Ge 4s. A shell may have gaps between its marks, so its centre is a mean and needn't be a level. Weight in a distant band can pull a mark far out, and the centre too.", "The U lowers the filled states of the shell that it acts on and raises the empty ones, so these figures depend on its size.", "Densities of states are of both spins, and are converged to about 5%, except beside narrow peaks and in dips. Those at the Fermi level are averaged over about 0.1 eV, so beside a steep edge they take in its tail.", "The rest of the states lies in shells that aren't named, such as most elements' outer s, or in no orbital, as between the atoms. Most metals' empty p shells aren't projected on, so their neighbours' counts and shares take in part of that weight.", "The empty d shell of Sr is projected on for the shares, and not for the counts.", "The d shell of Sr is wide enough to take in part of the neighbours' states, so its weight at the Fermi level can be too high.", "The remaining notes are on the crystal's structure and ground state.", "r²SCAN+U can choose the wrong magnetic order, or give one to a crystal that really has none."], "caution": "The crystal's structure or ground state is in some doubt; see the notes after the results.", "values": {"filled_shells": {"Mn 3d": {"electrons_per_atom": 4.9, "centre_eV": -4.29, "lower_mark_eV": -6.3, "upper_mark_eV": -1.5}, "Ge 4s": {"electrons_per_atom": 0.5, "centre_eV": -8.4, "lower_mark_eV": -8.8, "upper_mark_eV": -6.5}, "Ge 4p": {"electrons_per_atom": 1.0, "centre_eV": -5.46, "lower_mark_eV": -6.5, "upper_mark_eV": -3.6}, "O 2p": {"electrons_per_atom": 5.1, "centre_eV": -3.75, "lower_mark_eV": -6.4, "upper_mark_eV": -2.1}}, "states_at_the_fermi_level_per_eV_per_atom": 0.14, "mean_states_per_eV_per_atom_in_ranges_from_the_fermi_level": {"−1.5 to 0 eV": 0.093, "−0.3 to 0 eV": 0.11, "0 to 0.3 eV": 0.13, "0 to 1.5 eV": 0.061}, "shares_at_the_fermi_level_percent": {"O 2p": 47, "Mn 3d": 46, "Ge 4p": 1, "Sr 4d": 1, "the rest": 5}, "states_at_the_fermi_level_per_eV_per_atom_of_its_element": {"Sr 4d": 0.007, "Mn 3d": 0.55, "Ge 4s": 0.002, "Ge 4p": 0.015, "O 2p": 0.11}}, "structure": {"cell": {"a": 11.278, "c": 6.086}, "sites": [["Sr", "2c", "1/3", "2/3", 0.25], ["Sr", "6h", 0.115, 0.2782, 0.25], ["Mn", "6g", 0.5, 0, 0], ["Ge", "6h", 0.4076, 0.2225, 0.25], ["O", "6h", 0.0727, 0.6175, 0.25], ["O", "6h", 0.2271, 0.1373, 0.25], ["O", "6h", 0.4335, 0.0798, 0.25], ["O", "12i", 0.162, 0.4757, 0.506]], "relaxed_in": "r²SCAN+U (U = 1.7 eV on Mn)", "starting_structure": "a measured one from the Crystallography Open Database"}, "ground_state": {"method": "r²SCAN+U", "program": "our DFT code", "energy_above_hull_meV_per_atom": 0, "magnetic_order": "ferromagnetic"}, "notes_on_the_results": {"notes": ["Within 1.5 eV of the Fermi level the density of states, per eV and atom and averaged over about 0.1 eV, is highest (0.24) at +1.40 eV. Unaveraged, it is under 0.002, as in a gap or a very light band, from about +0.32 to +1.27 eV.", "The remaining notes are on the crystal's structure and ground state.", "The electrons with a U may settle in several states, and this is the lowest that a search found in this cell.", "The ground state's Fermi level lies about 0.5 eV above a gap of about 0.6 eV, with 4 electrons between them for every 50 atoms, and about 0.3 eV below a gap of about 0.9 eV, with 2 holes between them for every 50 atoms.", "The crystal comes out as a metal with its U, which suits insulators: a U favours moments, and an order of charges or orbitals that would open a gap can be missed."]}, "run_times": {"this_property": ["Our DFT code, r²SCAN+U single point with density of states, 2 runs (50 atoms, 96 k-points, 539-point k-mesh for the density of states, spin-polarised): 6.5 to 7.0 min each on 16 vCPUs (AMD EPYC).", "Of these, the runs added for the analysis of the shells (methods run: r²SCAN+U) used 1.7 vCPU-hours.", "Of these, the runs added for the analysis of the Fermi level (methods run: r²SCAN+U) used 1.9 vCPU-hours.", "A calculation may also rest on runs that weren't added for it."]}}